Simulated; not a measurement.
{"material": "amorphous SiO₂/largely crystalline HfO₂ with an oxide layer of 75% Ge and 25% Nb", "family": "dipole layers between amorphous silica and largely crystalline hafnia", "design": {"dopant": "Nb", "codopant": "Ge", "share": 75}, "added_cations_1e14_per_cm2": {"Ge": 5.44, "Nb": 1.81}, "method": "Learned potentials made this structure. NEP89 quenched the two films, and PET-MAD relaxed them, and then, with every mass set to 25 u, melted the middle of the stack at 5000 K, held it at 3200 K for 4.5 ps, cooled it to 1400 K in 9 ps and then to 100 K, and relaxed it. r²SCAN in our DFT code at 500 eV (PAW, Γ point, dipole correction) then relaxed it for up to 12 steps, towards 0.12 eV/Å. Atoms tagged 0 stayed where the potentials put them, and those tagged 2 moved as one body. The undoped stacks' and crystalline oxides' values were calculated beforehand in our DFT code, with the same PAW files. A threshold shift is the vacuum step of a blank, which is the same stack with a layer of HfO₂, less this stack's.", "check_against_measurements": {"summary": "This method missed its check against measured shifts twice. At first, against the stack with no layer, only three of La, Al, Y, Mg and Sc had the right sign, where four were asked. The blank was brought in after that, and Ti, Ta, Sr and three lanthanides were tried, the last with Y standing in for them in the melt. Differences between layers were then 0.32 V off (root mean square), where 0.25 was allowed and predicting no change gives 0.44. Against the blank, ten of the 11 shifts were too negative, and two of the three measured as positive weren't reproduced. The most negative shift was about twice the largest reported for it, and for the four new elements with negative measured shifts, differences were no better than predicting none. So the check supports a large change's direction, and not its size. Most measured doses are unknown, and two values are inferred from abstracts. The other elements, and the gap, thickness and energy, are unchecked.", "properties": {"threshold shift": {"bar": "missed, with differences between layers 0.32 V off, where 0.25 was allowed and predicting no change gives 0.44, and two of three measured positive shifts not reproduced", "least_change_taken_as_resolved": "0.75 V"}}}, "limits": "There is no silicon channel, gate metal or fixed charge, and the layer was put at the interface by hand. The potentials have no explicit long-range electrostatics. PET-MAD's energies favour large dipoles more than r²SCAN's do, so it probably exaggerates differences between layers. The slab's free faces can set its gap. The melt's height is fixed by an assumed volume for each oxide, which the added thickness mostly repeats.", "zero_of_the_shifts": "The blank only adds HfO₂ to HfO₂, which should shift nothing, yet its vacuum step lies 0.26 ± 0.05 V from that of the stack with no layer, for an unknown cause. So the zero of these shifts is unsure by about that much, and those from the blank were mostly more negative than the measured ones. This layer's mean shift is negative from the blank and positive from the stack with no layer, so the calculation doesn't show which way it moves a threshold.", "cells": 128, "threshold_shift_V": {"mean": -0.084, "standard_error": 0.078}, "added_thickness_angstrom": {"mean": 2.88, "standard_error": 0.022}, "slab_gap_r2SCAN_plus_HSE06_opening_eV": {"mean": 4.479, "standard_error": 0.069}, "energy_per_cation_from_crystalline_oxide_eV": {"mean": 0.267, "standard_error": 0.031}, "single_cells_shifts_V": [-0.05, -0.86, -0.06, -0.18, -1.5, 2.26, 0.86, -1.25, 0.47, -1.56, -0.43, 0.32, -0.22, -0.89, 0.73, -0.24, -0.49, -1.33, 0.28, 0.14, -1.24, -0.22, -0.24, -0.18, -0.33, 2.66, 0.27, -0.26, -0.67, -0.09, 0.05, -0.91, -0.45, 1.14, 2.28, -0.47, -0.09, -0.44, 0.27, 0.11, 0.36, 0.52, 0.21, -0.23, -1.26, 0.69, 1.15, 0.49, -0.35, -0.87, 0.35, 0.42, 0.46, 1.01, -1.59, -1.62, -1.27, 0.22, 1.19, -0.43, 0.12, 0.28, 0.35, -0.15, -1.76, -0.06, 0.92, -0.08, -0.73, -0.06, -1.04, 0.59, 1.48, 0.52, 0.12, -0.28, -0.25, -0.65, -0.92, -0.46, -0.44, 0.38, -0.34, 0.34, 0.31, -3.37, -1.48, 0.44, -1.37, -1.04, -0.21, -0.7, 0.95, 0.48, 0.6, -0.34, -0.97, -0.01, -1.46, -1.12, -0.85, -0.01, 0.65, 0.61, 0.88, -0.11, 1.72, -0.78, -0.94, 0.07, 0.07, -1.15, -0.23, -0.56, 0.81, 0.71, 0.52, 0.14, -0.66, 0.58, 0.54, -1.43, 0.93, 0.04, -0.43, 1.67, 0.41, 0.73], "report": "Means over 128 cells, each ± its standard error. Learned potentials melted, quenched and relaxed them, and r²SCAN relaxed their middles further.\nThreshold shift from the blank: −0.08 ± 0.08 V. Single cells scatter by 0.89 V, with quartiles of −0.65, −0.07 and +0.47 V.\nThat is a dipole of −0.03 ± 0.03 D for each added cation, counted positive where the hafnia's side is positive.\nFrom the stack with no layer, the shift would be +0.18 ± 0.08 V. The check against measurements didn't settle which zero is better. The two zeros give opposite signs here.\nFormal ionic charges on the same atoms, with no electronic screening, would give −0.10 ± 0.34 V from the blank.\nIn 4 of the cells, HSE06 at fixed atoms moves the shift by −0.03 ± 0.02 V. That isn't included.\nNo measured shift was compared for Ge.\nNo measured shift was compared for Nb.\nGe: effective coordination number 4.1, with Ge–O bonds of 1.77 Å. Of its oxygens, 30% also bind Si and 51% Hf. Its depths have a standard deviation of 2.1 Å.\nNb: effective coordination number 4.6, with Nb–O bonds of 1.91 Å. Of its oxygens, 20% also bind Si and 58% Hf. Its depths have a standard deviation of 1.9 Å.\nAgainst the stack with no layer, Si–O–Si bridges change by −1.2 ± 0.2 a cell, and oxygens on just one Si by +2.6 ± 0.3. Against the blank, whose HfO₂ itself opens about two bridges, they change by +0.8 ± 0.2 and −1.5 ± 0.4.\nCells with an O–O bond: 2.\nThickness added to the stack with no layer: +2.88 ± 0.02 Å. The melt was held 2.71 Å taller, by an assumed 37.4 Å³ for each added cation with its oxygen, so this thickness mostly repeats an input.\nGap of the whole slab: 4.48 ± 0.07 eV, against 5.09 in the blank. It is r²SCAN's mean of 3.34 eV, plus the 1.14 eV that HSE06 adds in 4 of the cells.\nIn r²SCAN the highest filled state lies 95% on O, with 34% in the two unmelted outer layers. In r²SCAN the lowest empty state lies 51% on Nb, 35% on O, 8% on Hf, with 4% in the two unmelted outer layers. A state's shares are as our DFT code divides it among the atoms, and another division would give other shares.\nEnergy to take in a cation from GeO₂ (space group 136, relaxed in r²SCAN in VASP) and Nb₂O₅ (space group 15, relaxed in r²SCAN in VASP): +0.27 ± 0.03 eV. It includes what the fast quench leaves in the glass.\nr²SCAN's root mean square force on the melted atoms was 0.17 eV/Å before it relaxed them. The largest force left in a cell has a median of 0.10 eV/Å, and is at most 3.63.", "run_times": ["melt and quench of 2 cells with the learned potential PET-MAD, 64 runs (169 atoms): 3,325 to 6,371 s each on 4 vCPUs (AMD EPYC, Intel Xeon).", "r²SCAN relaxation in our DFT code, 128 runs (169 atoms): 109 to 1,990 s each on 16 vCPUs (AMD EPYC, Intel Xeon).", "HSE06 single point in our DFT code, 4 runs (169 atoms): 419 to 728 s each on 16 vCPUs (AMD EPYC, Intel Xeon)."]}